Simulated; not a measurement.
{"formula": "Pb2VO(PO4)2", "space_group": "P2_1/c", "property": "electric field gradients and quadrupole couplings", "method": {"name": "r²SCAN+U (U = 1 eV on V)", "program": "dft", "known_error": "In our tests on 74 crystals, none a known magnet or with a U, 83 quadrupole couplings lay typically 10% from the measured ones, but small ones can be far off, and in four salts with nearly degenerate d orbitals Fe's Mössbauer splittings were mostly 1.6 to 3 times too large."}, "notes": ["The gradients are for atoms at rest. Vzz is the tensor's principal value of largest size. A coupling is the size of eQVzz/h, for the isotope's tabulated quadrupole moment Q (Stone, IAEA, INDC(NDS)-0833, 2021). A site's number counts its element's sites in the structure's order.", "Spin–orbit coupling is left out, which can move the gradients at and beside Pb. In our tests it moved some heavy elements' by next to nothing, and Bi's in Bi₂Se₃ by over half.", "We haven't compared a gradient at Pb1 and Pb2 with measurement, so the known error doesn't cover it.", "The gradients are those of the magnetic state, whose order, uneven filling of the orbitals or slight distortion can give a site a gradient or an asymmetry that the structure's symmetry forbids. Where it makes a site's atoms differ, the largest is given. An NQR line leaves out the hyperfine field of that order, which would split it.", "The remaining notes are on the crystal's structure and ground state.", "r²SCAN+U can choose the wrong magnetic order, or give one to a crystal that really has none.", "A U can give moments to a compound with one d electron that really has none, as it does the metal SrVO₃, and VO₂, whose ions really pair."], "caution": "Some of these results are doubtful; see the notes after them.", "values": {"sites": {"Pb1": {"Vzz_1e21_V_per_m2": -18.3, "asymmetry": 0.14}, "Pb2": {"Vzz_1e21_V_per_m2": -6.02, "asymmetry": 0.81}, "V": {"Vzz_1e21_V_per_m2": 6.66, "asymmetry": 0.13, "Vzz_axis": "towards a neighbouring O", "isotope": "51V", "quadrupole_coupling_size_MHz": 8.37, "highest_NQR_line_MHz": 1.79}, "P1": {"Vzz_1e21_V_per_m2": -0.69, "asymmetry": 0.4}, "P2": {"Vzz_1e21_V_per_m2": 0.87, "asymmetry": 0.56}, "O1": {"Vzz_1e21_V_per_m2": 9.04, "asymmetry": 0.51, "isotope": "17O", "quadrupole_coupling_size_MHz": 5.6, "highest_NQR_line_MHz": 1.61}, "O2": {"Vzz_1e21_V_per_m2": 6.75, "asymmetry": 0.38, "isotope": "17O", "quadrupole_coupling_size_MHz": 4.18, "highest_NQR_line_MHz": 1.22}, "O3": {"Vzz_1e21_V_per_m2": 8.04, "asymmetry": 0.29, "isotope": "17O", "quadrupole_coupling_size_MHz": 4.98, "highest_NQR_line_MHz": 1.47}, "O4": {"Vzz_1e21_V_per_m2": 8.04, "asymmetry": 0.46, "isotope": "17O", "quadrupole_coupling_size_MHz": 4.98, "highest_NQR_line_MHz": 1.44}, "O5": {"Vzz_1e21_V_per_m2": 8.58, "asymmetry": 0.58, "isotope": "17O", "quadrupole_coupling_size_MHz": 5.31, "highest_NQR_line_MHz": 1.5}, "O6": {"Vzz_1e21_V_per_m2": 8.7, "asymmetry": 0.59, "isotope": "17O", "quadrupole_coupling_size_MHz": 5.38, "highest_NQR_line_MHz": 1.52}, "O7": {"Vzz_1e21_V_per_m2": -1.9, "asymmetry": 0.42, "isotope": "17O", "quadrupole_coupling_size_MHz": 1.17, "highest_NQR_line_MHz": 0.341}, "O8": {"Vzz_1e21_V_per_m2": 9.24, "asymmetry": 0.49, "isotope": "17O", "quadrupole_coupling_size_MHz": 5.72, "highest_NQR_line_MHz": 1.64}, "O9": {"Vzz_1e21_V_per_m2": 9.31, "asymmetry": 0.54, "isotope": "17O", "quadrupole_coupling_size_MHz": 5.76, "highest_NQR_line_MHz": 1.64}}}, "structure": {"cell": {"a": 9.872, "b": 9.061, "c": 8.774, "beta": 100.51}, "sites": [["Pb", "4e", 0.1396, 0.1926, 0.0205], ["Pb", "4e", 0.2158, 0.643, 0.8941], ["V", "4e", 0.437, 0.0009, 0.7425], ["P", "4e", 0.0756, 0.5468, 0.232], ["P", "4e", 0.4671, 0.2498, 0.4958], ["O", "4e", 0.0565, 0.0991, 0.3777], ["O", "4e", 0.0601, 0.1213, 0.7509], ["O", "4e", 0.0903, 0.6177, 0.3958], ["O", "4e", 0.2048, 0.5847, 0.164], ["O", "4e", 0.3703, 0.1518, 0.5731], ["O", "4e", 0.3712, 0.1493, 0.8839], ["O", "4e", 0.4008, 0.5347, 0.7239], ["O", "4e", 0.4289, 0.6617, 0.3885], ["O", "4e", 0.4384, 0.6505, 0.0807]], "relaxed_in": "r²SCAN+U (U = 1 eV on V)", "starting_structure": "a measured one from the Crystallography Open Database"}, "ground_state": {"method": "r²SCAN+U", "program": "dft", "energy_above_hull_meV_per_atom": 0, "magnetic_order": "antiferromagnetic", "kind_of_order_is_decided_in_this_method": false}, "notes_on_the_results": {"notes": ["Among the atoms of V, Vzz lies along 2 different directions.", "By Löwdin's projections, V's d orbitals hold 3.18 electrons, and dxy + dx²−y² − (dxz + dyz)/2 − dz² is +0.35, with z along the axis of Vzz. These counts move charge from anions to cations, so they compare only between sites with like neighbours, and to about 0.03 electron. A positive imbalance makes Vzz more positive, but uneven p orbitals, which aren't counted, often outweigh it.", "Where the asymmetry is near 1, Vzz's sign and axis say little.", "The remaining notes are on the crystal's structure and ground state.", "The magnetic order is undecided, since the lowest states are too close to rank with confidence.", "The gap depends on the order: in r²SCAN+U and on the same k-points, another state, with a net moment of 1.0 μB per formula unit, has a gap that is 0.23 eV narrower.", "The electrons with a U may settle in several states, and this is the lowest that a search found in this cell."]}, "run_times": {"this_property": ["r²SCAN+U single point with electric field gradients (56 atoms, 60 k-points, spin-polarised): 4.9 min on 16 vCPUs (AMD EPYC).", "r²SCAN+U single point (56 atoms, 60 k-points, spin-polarised): 4.6 min on 16 vCPUs (AMD EPYC).", "Together these used 2.5 vCPU-hours."]}}